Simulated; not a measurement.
{"formula": "V2CAs", "space_group": "P6_3/mmc", "property": "relaxed structure and ground state", "method": {"name": "LAK", "program": "VASP 6.6.1", "in_general": "The crystal is relaxed with density functional theory in VASP, a plane-wave PAW code, using LAK, a meta-GGA functional, with spin. DFT starts from a learned potential's guess (PET-MAD or PET-OMat) where that lies near the starting structure, and from the starting structure too where the guess goes far. A few collinear magnetic orders are tried wherever a moment survives, and the relaxation keeps the starting symmetry unless such an order lowers it. All this is at 0 K, for perfectly ordered crystals, without zero-point energy, spin–orbit coupling, a Hubbard U or long-range dispersion forces. VASP gives the energies, forces and stresses, and our own optimiser moves the atoms and the cell, with the stress corrected for the finite cutoff."}, "structure": {"cell": {"a": 3.127, "c": 11.352}, "sites": [["V", "4f", "1/3", "2/3", 0.5917], ["C", "2a", 0, 0, 0], ["As", "2c", "1/3", "2/3", 0.25]], "relaxed_in": "LAK", "starting_structure": "a calculated one from the Materials Project", "before_relaxation": {"space_group": "P6_3/mmc", "cell": {"a": 3.114, "c": 11.252}, "sites": [["V", "4f", "1/3", "2/3", 0.5919], ["C", "2a", 0, 0, 0], ["As", "2c", "1/3", "2/3", 0.25]]}}, "values": {"volume_Å3_per_atom": 12.02, "density_g_per_cm3": 6.52, "formation_energy_eV_per_atom": -0.468, "band_gap_eV": 0.0, "magnetic_order": "none"}, "notes_on_the_results": {"notes": ["Relaxed V₂CAs: space group P6_3/mmc, 8 atoms in the primitive cell, 12.02 Å³ per atom, 6.52 g/cm³", "Neighbours: V has 3 C at 2.08 Å, 3 As at 2.55 Å and 9 V (3 at 2.76 and 6 at 3.13 Å) [VC₃As₃ octahedron, angles 76 to 97°]. C has 6 V at 2.08 Å. As has 6 V at 2.55 Å.", "Formation energy: −0.468 eV per atom, from bcc V (space group Im-3m, antiferromagnetic in LAK, unlike the real metal), graphite (space group P6_3/mmc) and grey As (space group R-3m).", "Magnetism: no moments. No lower state came from starting with parallel or opposed spins. The first, coarse run had moments, which died in the relaxation.", "Band gap (LAK): none, so it is a metal. The density of states at the Fermi level, averaged over about 0.1 eV, is 0.58 per eV per atom."]}, "run_times": {"this_calculation": ["VASP, LAK single point, 7 runs (8 atoms): from 1.9 min (300 k-points, light settings) to 18 min (300 k-points, spin-polarised, light settings) on 4 vCPUs (Intel Xeon), summing to 38 min.", "VASP, LAK single point, 2 runs (16 atoms, 150 k-points, spin-polarised, light settings): 6.9 to 10 min each on 16 vCPUs.", "The learned potential PET-OMat, finite-difference Hessian to precondition DFT's relaxation, 2 runs (8 atoms): 9 to 10 s each on 4 vCPUs (Intel Xeon).", "VASP, LAK relaxation, 2 runs (8 atoms, 300 k-points, spin-polarised, 5 steps): 4.7 to 14 min each on 16 vCPUs.", "VASP, LAK single point with band energies (8 atoms, 676 k-points, bands at 123 k-points): 3.0 min on 16 vCPUs (Intel Xeon).", "Together these used 13 vCPU-hours."]}}